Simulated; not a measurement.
{"formula": "FeSO4·H2O", "space_group": "C2/c", "property": "lattice thermal conductivity", "of": {"temperature_K": 300}, "method": {"name": "the phonons' Boltzmann equation with three-phonon, four-phonon and isotope scattering but none by spins, and wave-like tunnelling between branches, on forces from r²SCAN+U", "program": "The DFT code, and phono3py 4.13, with our own scripts for the force constants, the four-phonon rates and the isotopes' scattering", "known_error": "In our test of r²SCAN near 300 K on 44 crystals that are bonded in three dimensions, it lay typically 13% above single crystals' measured values and 50% above polycrystals', and one in ten was off by a factor of 2. None of those was a metal or a magnet, or held hydrogen. Our first tests had four-phonon rates from the quartic constants alone. With this record's method, on r²SCAN's or r²SCAN+rVV10's forces from the DFT code, 68 crystals' conductivities near 300 K lay a median of 12% above their measured values, and missed them by a factor of 1.3 on average. Most of those have no molecular ion."}, "notes": ["The conductivity is a mean over directions, for the perfect lattice as it is at 0 K, whether or not that survives to this temperature.", "The force constants were fitted to the forces in 40 randomly displaced supercells, with Born charges found by perturbation theory with PBEsol+U, on the crystal as relaxed in that, with a U of 3.5 eV on Fe.", "The forces are those of the antiferromagnetic state that was calculated, at 0 K. Heat that the spins carry is left out, and so is their scattering of phonons. That scattering would lower the lattice's part, above all where the spins are disordered. In our test at 300 K, MnF₂, MnO and MnTe, and NiO and Fe₂O₃ with a U, came out at 0.7 to 1.4 times their measured conductivities, but Cr₂O₃ at 3.4 times.", "The strongest bonds set the cubic forces' share, which says little of a loosely held atom.", "The carriers' medians are weighted by the heat that each mode carries, and that of the free path needn't be the product of the other two. These medians follow whichever modes still carry the heat, so more scattering can raise them.", "Branches are counted from the lowest at each wavevector.", "The phonons' mesh has 350 wavevectors, and a listed mode's share of the heat is that of all its equivalent wavevectors together. The modes nearest Γ also stand for the longer waves that the mesh misses, so their shares, and those of the lowest frequencies, depend on the mesh. The four-phonon rates are sampled at random, so the lifetime and share of a mode that is scattered mostly that way can be far off.", "Tunnelling between branches is in the conductivity, and is left out of the shares of the heat and of the medians.", "Hydrogen's zero-point motion is large, and its effect on the force constants is left out. In our test, r²SCAN gave LiH 1.5 times its measured conductivity, and NaH 3 times a pressed pellet's.", "An element's sites are numbered in the order in which the structure lists them.", "The heat capacity and the diffusivity too are the vibrations' alone.", "Wavevectors q are in the reciprocal axes of the conventional cell.", "The remaining notes are on the crystal's structure and ground state.", "In our tests on oxides, the gap in r²SCAN with a U missed measured ones by 0.5 eV on average, and was about as often too wide as too narrow.", "r²SCAN+U can choose the wrong magnetic order, or give one to a crystal that really has none."], "structure": {"cell": {"a": 6.983, "b": 7.675, "c": 7.635, "beta": 116.04}, "sites": [["Fe", "4c", 0.25, 0.25, 0], ["H", "8f", 0.0859, 0.033, 0.7073], ["S", "4e", 0, 0.4097, 0.25], ["O", "4e", 0, 0.8923, 0.25], ["O", "8f", 0.0158, 0.3014, 0.0986], ["O", "8f", 0.1925, 0.4759, 0.8383]], "relaxed_in": "r²SCAN+U (U = 2.5 eV on Fe)", "starting_structure": "a measured one from the Crystallography Open Database"}, "values": {"conductivity_W_per_m_K": 3.3, "conductivity_by_axis_W_per_m_K": {"a": 4.0, "b": 3.4, "c": 3.2}, "principal_conductivities_W_per_m_K": [2.4, 3.4, 4.2], "isotopically_pure_conductivity_W_per_m_K": 3.4, "conductivity_in_100_nm_grains_W_per_m_K": 2.8, "conductivity_by_axis_within_one_100_nm_grain_W_per_m_K": {"a": 3.5, "b": 2.7, "c": 2.7}, "frequency_below_which_heat_is_carried_in_100_nm_grains_cm-1": {"50%": 72, "90%": 225}, "percent_of_heat_by_the_lowest_three_branches_in_100_nm_grains": 65, "lattice_thermal_diffusivity_mm2_per_s": 1.4, "isochoric_heat_capacity_MJ_per_m3_K": 2.34, "heat_carriers": {"median_free_path_nm": 14, "median_speed_km_per_s": 2.6, "median_lifetime_ps": 5.1, "percent_of_heat_capacity_that_carries_half_the_heat": 1.6}, "frequency_below_which_heat_is_carried_cm-1": {"50%": 61, "90%": 196}, "percent_of_heat_by_frequency_cm-1": {"0 to 50": 35, "50 to 100": 38, "100 to 150": 11, "150 to 200": 6, "200 to 250": 3, "250 to 300": 2, "over 300": 5}, "percent_of_heat_by_branch": {"1": 25, "2": 26, "3": 20, "4": 4, "5": 3, "6": 2, "7 to 54": 19}, "modes_that_carry_the_most_heat": [{"branch": 3, "at": "q = (0, 1/5, 0)", "equivalent_wavevectors": 2, "frequency_cm-1": 41, "speed_km_per_s": 4.6, "lifetime_ps": 20, "percent_of_heat": 3.6}, {"branch": 2, "at": "q = (0, 1/5, 0)", "equivalent_wavevectors": 2, "frequency_cm-1": 28, "speed_km_per_s": 3.3, "lifetime_ps": 27, "percent_of_heat": 2.4}, {"branch": 3, "at": "q = (0, 0, 1/5)", "equivalent_wavevectors": 2, "frequency_cm-1": 42, "speed_km_per_s": 4.1, "lifetime_ps": 18, "percent_of_heat": 2.4}, {"branch": 2, "at": "q = (0, 1/5, 1/5)", "equivalent_wavevectors": 4, "frequency_cm-1": 41, "speed_km_per_s": 3.7, "lifetime_ps": 11, "percent_of_heat": 2.1}, {"branch": 2, "at": "q = (0, 0, 1/5)", "equivalent_wavevectors": 2, "frequency_cm-1": 30, "speed_km_per_s": 3.7, "lifetime_ps": 18, "percent_of_heat": 1.9}, {"branch": 3, "at": "q = (1/7, 0, −1/5)", "equivalent_wavevectors": 2, "frequency_cm-1": 60, "speed_km_per_s": 6.2, "lifetime_ps": 5.6, "percent_of_heat": 1.7}, {"branch": 1, "at": "q = (0, 1/5, 0)", "equivalent_wavevectors": 2, "frequency_cm-1": 27, "speed_km_per_s": 2.9, "lifetime_ps": 24, "percent_of_heat": 1.7}, {"branch": 2, "at": "q = (1/7, 0, 0)", "equivalent_wavevectors": 2, "frequency_cm-1": 27, "speed_km_per_s": 3.4, "lifetime_ps": 22, "percent_of_heat": 1.7}], "heat_capacity_weighted_anharmonic_linewidth_percent_of_frequency": 2.7, "cubic_forces_at_classical_thermal_displacements_percent_of_harmonic": 15, "four_phonon_percent_of_heat_carrying_phonons_scattering": 16, "tunnelling_percent_of_conductivity": 11}, "ground_state": {"method": "r²SCAN+U", "program": "dft", "energy_above_hull_meV_per_atom": 0, "magnetic_order": "antiferromagnetic"}, "notes_on_the_results": {"notes": ["The isotopes' scattering is by Tamura's formula, with each atom's density of modes from our own sum over 18,518 wavevectors, in place of phono3py's widths.", "The four-phonon rates are our own sum of the golden rule. Beside the quartic constants, their amplitude has the cubic ones in second order, which cancel much of the quartic term where stiff bonds swing.", "Resonances, which the three-phonon rates already count, are subtracted from the four-phonon ones, and a rate that then falls below zero is set to zero.", "The direction of the lowest principal value lies 17° from the normal to a and b.", "The conductivity would be 18% higher without four-phonon scattering, and unchanged in the relaxation-time approximation.", "Our own correction for the longest sound waves, which phono3py's mesh samples poorly, gives 13% of the conductivity.", "The grains' walls are taken to scatter every phonon. The conductivity in grains includes 0.37 W/(m K) of tunnelling, which was calculated again with the walls' scattering added to the modes' widths. The values by axis within one grain include tunnelling.", "Tunnelling isn't calculated again for the mean values without four-phonon scattering and with one isotope of each element, but is held at 0.36 W/(m K).", "By the fitted force constants, the lowest optical mode at Γ is 67 cm⁻¹, with 87% of its kinetic energy on O (65% on O2 and 18% on O3) and 12% on S; and the lowest mode of the waves that double the cell, at q = (0, 0, 1/2), is 54 cm⁻¹, with 59% of its kinetic energy on O (37% on O2 and 19% on O3), 21% on S and 20% on Fe. A mode can be low because its atoms are heavy, so these shares needn't show which atom is held most loosely.", "A separate calculation of its harmonic spectrum, by frozen waves, found no imaginary mode at its own wavevectors."]}, "run_times": {"this_property": ["Drawing of randomly displaced supercells: 3 s on 4 vCPUs (Intel Xeon).", "r²SCAN+U single point, 44 runs (spin-polarised): from 39 s (108 atoms, 4 k-points) to 5.3 min (180 atoms, 2×2×2 k-mesh) on 16 vCPUs (AMD EPYC), summing to 78 min.", "PBEsol+U single point, 3 runs (36 atoms, spin-polarised): from 9 s (36 k-points) to 19 s (120 k-points) on 16 vCPUs (AMD EPYC), summing to 37 s.", "PBEsol+U search for the lowest filling of the orbitals (36 atoms, 8 k-points, spin-polarised, light settings): 41 s on 4 vCPUs (AMD EPYC).", "PBEsol+U relaxation (36 atoms, 36 k-points, spin-polarised, 8 steps): 25 s on 16 vCPUs (AMD EPYC).", "PBEsol+U single point with band energies, 2 runs (36 atoms, 120 k-points, spin-polarised): 19 s (bands at 28 k-points) and 38 s (bands at 76 k-points) on 16 vCPUs (AMD EPYC).", "PBEsol+U DFPT permittivity and Born charges with their ground state (36 atoms, 36 k-points, further k-points of its own for the field's response, spin-polarised): 92 s on 16 vCPUs (AMD EPYC).", "phono3py and our own script, phonon Boltzmann transport with three-phonon scattering and randomly sampled four-phonon processes, after a fit of force constants to given forces (18 atoms, 350 three-phonon q-points): 31 min on 16 vCPUs (AMD EPYC).", "Together these used 30 vCPU-hours."]}}